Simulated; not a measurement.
{"formula": "CaCu2Al2", "space_group": "I4/mmm", "property": "relaxed structure and formation energy", "method": {"name": "r²SCAN", "program": "dft", "known_error": "On alloys and other crystals with few anions or none in our tests, it missed measured formation enthalpies by 0.05 eV per atom and volumes by 1.5% on average. Its competing phases and elements may have used any of our builds. Put on one zero, their energies agreed within 0.13 meV per atom in nine of ten, but about one magnetic run in fifty ended in another state."}, "notes": ["A learned potential took the relaxation's first steps, and DFT finished it. No distortion of lower symmetry was looked for, except any that an order of spins or orbitals brings, so the crystal may be unstable against one.", "The hull is built from a list of measured and predicted phases of these elements, in the same method. Most of those were relaxed by a learned potential and then loosely by DFT, which in a few left the potential's cell as it was.", "In our tests the cohesive energies of 22 transition metals missed by 0.4 eV per atom on average, and a compound carries its elements' errors in proportion.", "The states at the Fermi level are averaged over about 0.1 eV.", "The formation energy is relative to fcc Ca, fcc Cu and fcc Al.", "Our list of phases has no other structure of this formula, so none was compared."], "structure": {"cell": {"a": 4.076, "c": 10.654}, "sites": [["Ca", "2a", 0, 0, 0], ["Cu", "4e", 0, 0, 0.3839], ["Al", "4d", 0, 0.5, 0.25]], "relaxed_in": "r²SCAN", "before_relaxation": {"source": "a calculated one from the Alexandria database", "space_group": "I4/mmm", "cell": {"a": 4.091, "c": 10.805}, "sites": [["Ca", "2a", 0, 0, 0], ["Cu", "4e", 0, 0, 0.3845], ["Al", "4d", 0, 0.5, 0.25]]}}, "values": {"formation_energy_eV_per_atom": -0.287, "energy_above_hull_meV_per_atom": 45, "cohesive_energy_eV_per_atom": 3.7, "band_gap_eV": 0.0, "states_at_fermi_level_per_eV_per_atom": 0.48, "unenhanced_sommerfeld_coefficient_mJ_per_K2_per_mol_of_atoms": 1.12, "density_g_per_cm3": 4.15, "volume_Å3_per_atom": 17.7, "magnetic_order": "none", "dimensions_of_bonding": 3, "is_polar": false, "nearest_neighbours_Å": {"Cu–Cu": 2.47, "Cu–Al": 2.49, "Ca–Cu": 3.14}, "neighbours": {"Ca": "8 Cu at 3.14 Å and 8 Al at 3.35 Å", "Cu": "1 Cu at 2.47 Å, 4 Al at 2.49 Å and 4 Ca at 3.14 Å", "Al": "4 Cu at 2.49 Å, 4 Al at 2.88 Å and 4 Ca at 3.35 Å [distorted cuboctahedron]"}, "lowest_mixture_of_other_formulas": [{"formula": "CaCuAl2", "space_group": "Cmcm", "share_of_atoms": 0.4, "formation_energy_eV_per_atom": -0.362, "structure_is_by_analogy": true}, {"formula": "CaCu2Al", "space_group": "P6_3/mmc", "share_of_atoms": 0.3, "formation_energy_eV_per_atom": -0.279, "structure_is_from": "Alexandria"}, {"formula": "CaCu6Al5", "space_group": "Fddd", "share_of_atoms": 0.3, "formation_energy_eV_per_atom": -0.342, "structure_is_by_analogy": true}], "energy_above_that_mixture_meV_per_atom": 45}, "notes_on_the_results": {"notes": ["The relaxed crystal is itself among the listed phases, one from Alexandria.", "No lower state came from starting with parallel spins."]}, "run_times": {"relaxation_and_ground_state": ["The learned potential PET-MAD, first guess at the structure, which DFT may not use (5 atoms): 10 s on 4 vCPUs (AMD EPYC).", "r²SCAN single point, 5 runs (5 atoms): from 7 s (128 k-points, spin-polarised) to 10 s (972 k-points) on 4 vCPUs (AMD EPYC), summing to 40 s.", "r²SCAN relaxation, 2 runs (5 atoms): 11 s (512 k-points, 4 steps) and 16 s (972 k-points, 5 steps) on 4 vCPUs (AMD EPYC).", "r²SCAN single point with band energies (5 atoms, 512 k-points, bands at 210 k-points): 16 s on 4 vCPUs (AMD EPYC).", "Together these used 6.2 vCPU-minutes."]}}